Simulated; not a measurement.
{"formula": "Sr3Ga2P4", "space_group": "C2/c", "property": "point defect", "of": {"defect": "Mg on Ga's site"}, "method": {"name": "HSE06 supercell at one k-point, with the atoms held where r²SCAN left them after a search in PBEsol, and corrected for its size", "program": "VASP 6.6.1, with our DFT code for the band gap and the permittivities, and pydefect 0.10.1 for the correction", "known_error": "Only two deep acceptors' levels were checked, which were 0.06 and 0.13 eV deeper than measured."}, "notes": ["Charges from +1 to −1 were calculated, in a supercell of 54 atoms whose images lie 10.2 Å apart. There, at one mean-value k-point, away from Γ, VASP relaxed nine defect structures with PBEsol, and then, with r²SCAN, the best at each charge that the defect held. A relaxation stops, often at its first step in the second functional, once it is predicted to gain under 4 meV more in the first or 8 meV in the second, and that gain is counted. One that runs out of steps may have up to 50 meV left. The size correction (after Kumagai and Oba) uses a static permittivity of 14.8 to 18.5 by axis.", "This Mg has no valence electron left to give once the defect's charge is −1, so at +1 the further holes are on the host's atoms. Only the nearest neighbours are listed, so longer bonds may be left out.", "The remaining notes are on the crystal's structure and ground state.", "The gap in r²SCAN is typically 20 to 30% too narrow, by our tests."], "caution": "Some of these results are doubtful; see the notes after them.", "values": {"host_band_gap_eV": 1.77, "stable_charges": [1, -1], "further_charges_may_be_stable": true, "transition_levels": [{"charges": "+1/-1", "above_valence_band_eV": 0.03, "below_conduction_band_eV": 1.74}]}, "structure": {"cell": {"a": 13.201, "b": 10.219, "c": 6.661, "beta": 90.41}, "sites": [["Sr", "4e", 0, 0.1003, 0.25], ["Sr", "8f", 0.1235, 0.3712, 0.5393], ["Ga", "8f", 0.2037, 0.1205, 0.9174], ["P", "8f", 0.1194, 0.3231, 0.0224], ["P", "8f", 0.1581, 0.0817, 0.5757]], "relaxed_in": "r²SCAN", "starting_structure": "a calculated one from the Materials Project"}, "ground_state": {"method": "r²SCAN", "program": "our DFT code", "energy_above_hull_meV_per_atom": 0, "magnetic_order": "none"}, "notes_on_the_results": {"notes": ["VASP then ran HSE06 on three of the defect's structures and on the perfect cell, with the atoms held. Those are the states that were stable in r²SCAN or might become so, and the hybrid hasn't tested any other charge. The valence-band top is the perfect cell's highest level, moved by r²SCAN's step from its k-point to the true top, and the gap of 1.8 eV is HSE06's by our DFT code.", "As the Fermi level rises through the gap, the defect's charge goes from +1 to −1. (+1/−1) lies 0.03 eV above the valence-band top and 1.74 eV below the conduction-band bottom. It takes more than one electron at once, but there the charge 0 lies 0.01 eV higher by a hydrogen-like estimate, so near that a negative U isn't shown.", "Counting from the valence-band top, the study from r²SCAN's energies, in the same gap, has (0/−1) shallow, about 0.02 eV from the valence-band top by a hydrogen-like model.", "At a charge of −1, it has 4 P at 2.50 to 2.56 Å and 1 Ga at 2.99 Å, where Ga had 4 P at 2.38 to 2.45 Å and 1 Ga at 3.11 Å. At a charge of +1, it has 4 P at 2.42 to 2.56 Å and 1 Ga at 2.77 Å, where Ga had 4 P at 2.38 to 2.45 Å, and lies 0.5 Å off the site, and one P atom has moved 0.9 Å off its site, and two P have formed a bond of 2.30 Å.", "In HSE06 some of the charge is in a band at a charge of 0, so that state is left out.", "A charge of 0 came out stable in r²SCAN, and here its energy is only an estimate, so the level that skips it may be false.", "The level (+1/−1) lies so near the valence-band top that the charge +1 may not be stable.", "The remaining notes are on the crystal's structure and ground state.", "Learned potentials relaxed some other structures of this formula and put them higher, and DFT didn't calculate them, so one may still be lower."]}, "run_times": {"this_property": ["Our DFT code, r²SCAN single point (18 atoms, 24 k-points): 11 s on 4 vCPUs (AMD EPYC).", "Our DFT code, HSE06 single point with band energies (18 atoms, 36 k-points, bands at 4 k-points): 2.8 min on 32 vCPUs (AMD EPYC).", "Our DFT code, r²SCAN single point with band energies (18 atoms, 50 k-points, bands at 4 k-points): 15 s on 4 vCPUs (AMD EPYC).", "Our DFT code, r²SCAN DFPT Γ-point phonons, permittivity and Born charges with their ground state (18 atoms, 32 k-points, further k-points of its own for the field's response): 2.4 min on 16 vCPUs (AMD EPYC).", "pydefect, finite-size charge corrections, 10 runs: 2 to 4 s each on 4 vCPUs (AMD EPYC), summing to 29 s.", "Its runs, timed or not, include those on the perfect crystal, and the semilocal search for the defect's structures."]}}